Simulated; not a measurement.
{"material": "amorphous SiO₂/largely crystalline HfO₂ with an oxide layer of Hg", "family": "dipole layers between amorphous silica and largely crystalline hafnia", "design": {"dopant": "Hg", "codopant": null, "share": 50}, "added_cations_1e14_per_cm2": {"Hg": 7.26}, "method": "Learned potentials made this structure. NEP89 quenched the two films, and PET-MAD relaxed them, and then, with every mass set to 25 u, melted the middle of the stack at 5000 K, held it at 3200 K for 4.5 ps, cooled it to 1400 K in 9 ps and then to 100 K, and relaxed it. r²SCAN at 500 eV (PAW, Γ point, dipole correction) then relaxed it for up to 12 steps, towards 0.12 eV/Å. Atoms tagged 0 stayed where the potentials put them, and those tagged 2 moved as one body. The undoped stacks' and crystalline oxides' values were calculated beforehand in the DFT code, with the same PAW files. A threshold shift is the vacuum step of a blank, which is the same stack with a layer of HfO₂, less this stack's.", "check_against_measurements": "This method missed its check: for six elements, differences between mean shifts were 0.32 V off, where 0.25 was allowed and predicting no change gives 0.44. That supports a large change's direction, and not its size. The other quantities are unchecked. No measured shift was compared for Hg.", "limits": "There is no silicon channel, gate metal or fixed charge, and the layer was put at the interface by hand. The potentials have no explicit long-range electrostatics. PET-MAD's energies favour large dipoles more than r²SCAN's do, so it probably exaggerates differences between layers. The slab's free faces can set its gap. The melt's height is fixed by an assumed volume for each oxide, which the added thickness mostly repeats.", "note": "This is one small glass. Its step scatters from glass to glass by 0.6 to 1.2 V, depending on the layer, so only the mean of many is a prediction. A state's shares are as the DFT code divides it among the atoms, and another division would give other shares.", "zero_of_the_shifts": "The blank only adds HfO₂ to HfO₂, which should shift nothing, yet its vacuum step lies 0.26 ± 0.05 V from that of the stack with no layer, for an unknown cause. So the zero of these shifts is unsure by about that much, and those from the blank were mostly more negative than the measured ones.", "r2SCAN": {"vacuum_step_hafnia_less_silica_eV": -0.958, "slab_gap_eV": 1.755, "highest_filled_state_shares": {"Si": 0.01, "O": 0.74, "Hf": 0.01, "Hg": 0.25}, "lowest_empty_state_shares": {"Si": 0.03, "O": 0.5, "Hf": 0.02, "Hg": 0.45}, "threshold_shift_V": -0.435, "largest_force_left_eV_per_angstrom": 1.697, "dopants": {"Hg": {"effective_coordination_number": 2.82, "oxygen_bond_angstrom": 2.147, "share_of_its_oxygens_on_Si": 0.61, "share_of_its_oxygens_on_Hf": 0.5}}, "Si_O_Si_bridges": 40, "oxygens_on_one_Si": 16, "O_O_bonds": 0}, "structure_from_the_learned_potentials": {"cell_angstrom": [10.5, 10.5, 29.0], "elements": "Si O O O O O O O O O Si Si O Si O O O O O Si O O Si Si Si O O Si O O O O O Si Si Si Si O O O Si O Si O O Si O Si O O O O O O O Si Si O O Si O Si Si O O Si O O O O O Si Hf Hf O Hf Hf O O O Hf O Hf O O O O O O O O O O O Hf Hf O O O O O O O O O O O Hf O O O Hf O Hf Hf O Hf O O Hf O Hf Hf O O Hf O O Hf O O Hf Hf O Hf O O O Hf O Hf O O Hf Hg O Hg Hg Hg O Hg Hg Hg O O O O O Hg O", "tags": "0100100000001111101000011001101000111101010101101010101100100110000111101112121222122222222111221122211212211212121112121222111221112121111212211111111111111111", "positions_angstrom": [[1.001, 0.464, 6.255], [0.946, 9.246, 10.075], [0.733, 9.462, 5.628], [10.414, 1.648, 5.913], [2.947, 9.326, 11.984], [9.079, 9.995, 8.592], [3.467, 5.588, 7.467], [7.79, 6.24, 5.267], [2.524, 7.428, 5.642], [0.857, 7.606, 7.58], [3.625, 1.691, 6.718], [9.263, 5.832, 5.85], [7.955, 0.984, 12.379], [4.512, 9.641, 11.808], [6.05, 5.648, 14.125], [1.512, 9.44, 17.944], [7.822, 6.796, 11.297], [1.061, 4.887, 7.816], [0.458, 9.522, 12.709], [0.24, 6.236, 8.21], [2.949, 3.075, 7.205], [9.174, 3.035, 7.946], [0.988, 7.881, 5.977], [8.902, 5.737, 10.64], [10.154, 3.914, 12.969], [4.939, 6.402, 5.319], [7.831, 2.153, 5.889], [8.976, 1.648, 11.291], [10.213, 6.294, 9.779], [4.55, 7.909, 7.399], [4.968, 2.29, 9.812], [6.599, 3.22, 7.946], [0.977, 0.293, 7.861], [2.572, 4.368, 8.079], [5.778, 4.342, 15.082], [0.073, 10.348, 9.216], [1.179, 8.483, 16.592], [7.414, 9.108, 10.451], [10.41, 6.859, 5.257], [5.47, 8.275, 11.994], [3.802, 6.824, 6.434], [8.004, 2.403, 10.212], [9.294, 2.764, 6.323], [8.032, 4.842, 9.609], [5.089, 1.95, 6.051], [6.591, 7.787, 10.923], [2.878, 4.067, 9.595], [7.906, 3.385, 8.924], [10.02, 2.532, 12.176], [3.947, 0.714, 7.952], [2.937, 2.216, 11.369], [9.305, 6.053, 7.474], [10.09, 0.877, 10.374], [6.349, 5.993, 7.429], [1.196, 4.425, 13.186], [3.891, 3.238, 10.625], [7.565, 9.588, 8.923], [6.233, 4.165, 5.492], [1.532, 7.206, 11.834], [6.339, 5.727, 5.822], [6.504, 0.295, 8.697], [5.016, 0.775, 9.194], [1.424, 8.836, 11.626], [2.498, 0.951, 5.807], [7.126, 8.416, 7.904], [6.422, 2.822, 6.36], [9.533, 4.225, 5.597], [9.402, 5.006, 11.99], [5.708, 7.148, 9.713], [4.516, 4.472, 11.482], [4.638, 10.154, 10.282], [5.906, 7.376, 8.134], [1.793, 3.063, 19.542], [8.556, 2.652, 19.631], [3.252, 1.764, 19.114], [8.775, 7.003, 23.314], [5.236, 8.384, 19.384], [1.772, 8.258, 21.73], [3.542, 9.38, 20.138], [1.775, 0.283, 21.925], [3.524, 9.67, 22.214], [5.274, 8.258, 21.732], [6.981, 5.108, 18.232], [0.027, 5.854, 23.738], [3.524, 3.047, 23.685], [8.774, 5.531, 21.928], [0.024, 8.293, 23.687], [5.273, 3.007, 21.728], [7.02, 3.046, 23.684], [7.024, 8.296, 23.689], [3.526, 0.606, 23.738], [5.891, 6.656, 18.701], [3.499, 4.098, 20.181], [7.819, 1.519, 15.432], [3.524, 4.418, 22.214], [0.024, 9.668, 22.216], [7.457, 9.622, 14.877], [0.035, 1.748, 19.417], [0.025, 3.045, 23.683], [7.023, 0.606, 23.743], [1.775, 3.008, 21.729], [7.067, 9.019, 20.12], [10.48, 4.276, 20.127], [3.525, 5.856, 23.741], [3.304, 7.219, 18.763], [8.773, 8.258, 21.732], [5.276, 0.282, 21.924], [8.933, 2.913, 16.181], [4.308, 4.53, 15.749], [5.273, 5.532, 21.925], [7.074, 4.345, 16.185], [7.024, 9.668, 22.218], [8.58, 6.525, 18.496], [1.776, 7.003, 23.312], [4.968, 2.63, 19.642], [8.95, 3.998, 17.959], [7.206, 10.4, 16.777], [8.773, 0.282, 21.929], [8.766, 9.382, 17.88], [5.275, 1.753, 23.312], [5.853, 2.954, 14.188], [8.774, 1.754, 23.314], [5.274, 7.003, 23.314], [7.023, 5.857, 23.738], [1.551, 4.361, 18.046], [6.512, 1.103, 13.912], [5.751, 9.446, 17.8], [0.025, 0.606, 23.739], [1.775, 1.755, 23.312], [0.265, 7.019, 19.783], [10.448, 9.548, 20.008], [1.866, 8.308, 19.612], [7.023, 4.419, 22.213], [8.383, 1.378, 17.85], [0.025, 4.419, 22.213], [0.066, 1.804, 16.607], [6.808, 1.742, 19.858], [7.317, 4.321, 20.064], [8.87, 8.22, 19.564], [1.777, 5.533, 21.922], [10.466, 5.545, 18.473], [3.52, 8.297, 23.684], [8.773, 3.007, 21.73], [10.266, 0.326, 18.007], [3.689, 5.677, 17.356], [5.469, 3.783, 18.202], [4.014, 9.657, 15.734], [9.226, 9.491, 13.807], [0.616, 6.24, 14.086], [5.472, 0.532, 15.704], [3.103, 5.916, 11.694], [2.672, 1.962, 13.342], [7.817, 6.479, 14.406], [2.515, 8.294, 15.672], [0.686, 7.03, 17.089], [0.161, 9.63, 15.978], [9.566, 7.37, 14.766], [9.457, 3.806, 14.443], [1.38, 0.706, 15.054], [5.014, 0.198, 12.898]]}, "structure_after_r2SCAN": {"cell_angstrom": [10.5, 10.5, 29.0], "elements": "Si O O O O O O O O O Si Si O Si O O O O O Si O O Si Si Si O O Si O O O O O Si Si Si Si O O O Si O Si O O Si O Si O O O O O O O Si Si O O Si O Si Si O O Si O O O O O Si Hf Hf O Hf Hf O O O Hf O Hf O O O O O O O O O O O Hf Hf O O O O O O O O O O O Hf O O O Hf O Hf Hf O Hf O O Hf O Hf Hf O O Hf O O Hf O O Hf Hf O Hf O O O Hf O Hf O O Hf Hg O Hg Hg Hg O Hg Hg Hg O O O O O Hg O", "tags": "0100100000001111101000011001101000111101010101101010101100100110000111101112121222122222222111221122211212211212121112121222111221112121111212211111111111111111", "positions_angstrom": [[1.001, 0.464, 6.255], [0.959, 9.274, 10.036], [0.733, 9.462, 5.628], [10.414, 1.648, 5.913], [3.021, 9.386, 11.969], [9.079, 9.995, 8.592], [3.467, 5.588, 7.467], [7.79, 6.24, 5.267], [2.524, 7.428, 5.642], [0.857, 7.606, 7.58], [3.625, 1.691, 6.718], [9.263, 5.832, 5.85], [8.24, 0.751, 12.164], [4.589, 9.616, 11.758], [6.122, 5.56, 14.013], [2.034, 9.362, 17.417], [7.85, 6.78, 11.293], [1.061, 4.887, 7.816], [0.602, 9.792, 12.6], [0.24, 6.236, 8.21], [2.949, 3.075, 7.205], [9.174, 3.035, 7.946], [0.988, 7.881, 5.977], [8.921, 5.754, 10.578], [10.413, 3.998, 12.745], [4.939, 6.402, 5.319], [7.831, 2.153, 5.889], [9.141, 1.669, 11.179], [10.223, 6.352, 9.76], [4.55, 7.909, 7.399], [4.846, 2.203, 9.923], [6.599, 3.22, 7.946], [0.977, 0.293, 7.861], [2.572, 4.368, 8.079], [6.142, 4.099, 14.686], [0.088, 10.359, 9.156], [1.703, 8.49, 16.036], [7.414, 9.084, 10.443], [10.41, 6.859, 5.257], [5.485, 8.22, 11.984], [3.802, 6.824, 6.434], [8.052, 2.432, 10.229], [9.294, 2.764, 6.323], [8.027, 4.861, 9.577], [5.089, 1.95, 6.051], [6.61, 7.755, 10.907], [2.782, 3.934, 9.608], [7.906, 3.385, 8.924], [10.146, 2.533, 12.143], [3.947, 0.714, 7.952], [2.913, 2.246, 11.693], [9.305, 6.053, 7.474], [10.266, 1.033, 10.207], [6.349, 5.993, 7.429], [1.455, 4.524, 12.866], [3.778, 3.178, 10.705], [7.565, 9.588, 8.923], [6.233, 4.165, 5.492], [1.532, 7.323, 11.781], [6.339, 5.727, 5.822], [6.504, 0.295, 8.697], [5.004, 0.738, 9.19], [1.531, 8.941, 11.54], [2.498, 0.951, 5.807], [7.126, 8.416, 7.904], [6.422, 2.822, 6.36], [9.533, 4.225, 5.597], [9.516, 5.011, 11.865], [5.722, 7.108, 9.712], [4.42, 4.492, 11.442], [4.656, 10.044, 10.208], [5.906, 7.376, 8.134], [2.219, 2.907, 19.005], [9.042, 2.552, 19.074], [3.697, 1.665, 18.527], [9.187, 6.854, 22.76], [5.622, 8.268, 18.916], [2.183, 8.108, 21.175], [3.945, 9.309, 19.593], [2.186, 0.134, 21.37], [3.936, 9.52, 21.659], [5.685, 8.108, 21.177], [7.412, 5.036, 17.723], [0.439, 5.704, 23.183], [3.936, 2.898, 23.13], [9.186, 5.382, 21.374], [0.436, 8.144, 23.132], [5.684, 2.858, 21.174], [7.432, 2.896, 23.13], [7.435, 8.147, 23.135], [3.937, 0.457, 23.184], [6.353, 6.631, 18.039], [3.87, 4.0, 19.628], [8.316, 1.394, 14.955], [3.936, 4.269, 21.659], [0.436, 9.519, 21.662], [7.394, 9.561, 14.694], [0.534, 1.645, 18.798], [0.436, 2.896, 23.128], [7.435, 0.457, 23.188], [2.186, 2.859, 21.174], [7.476, 8.902, 19.576], [10.897, 4.178, 19.545], [3.936, 5.707, 23.186], [3.74, 7.087, 18.346], [9.185, 8.109, 21.177], [5.688, 0.133, 21.37], [9.363, 2.792, 15.758], [4.592, 3.972, 15.281], [5.685, 5.383, 21.37], [7.412, 4.08, 15.762], [7.435, 9.519, 21.664], [9.036, 6.421, 17.922], [2.187, 6.854, 22.757], [5.379, 2.548, 19.067], [9.396, 3.914, 17.451], [7.483, 10.498, 16.563], [9.185, 0.132, 21.374], [9.078, 9.35, 17.427], [5.686, 1.604, 22.757], [6.328, 2.899, 13.628], [9.186, 1.605, 22.759], [5.685, 6.854, 22.76], [7.434, 5.708, 23.184], [1.964, 4.225, 17.452], [6.807, 0.98, 13.648], [6.005, 9.456, 17.39], [0.436, 0.457, 23.184], [2.187, 1.606, 22.757], [0.706, 6.933, 19.164], [10.848, 9.451, 19.386], [2.309, 8.229, 19.098], [7.434, 4.27, 21.659], [9.03, 1.338, 17.3], [0.437, 4.27, 21.658], [0.698, 1.71, 15.837], [7.192, 1.628, 18.907], [7.71, 4.16, 19.491], [9.25, 8.111, 19.026], [2.188, 5.384, 21.367], [10.9, 5.451, 17.928], [3.932, 8.148, 23.129], [9.185, 2.858, 21.175], [10.726, 0.096, 17.487], [4.012, 5.291, 17.192], [5.687, 3.95, 17.734], [4.328, 10.042, 15.486], [9.257, 9.338, 13.706], [0.885, 6.233, 14.105], [5.809, 0.926, 15.582], [3.082, 6.027, 11.509], [3.615, 3.064, 13.617], [7.885, 6.434, 14.225], [2.986, 8.57, 15.048], [1.3, 6.938, 16.392], [0.491, 9.503, 15.588], [9.631, 7.301, 14.542], [9.862, 4.011, 14.267], [1.162, 0.748, 13.978], [5.161, 0.19, 12.778]]}, "run_times": ["melt and quench of 2 cells with the learned potential PET-MAD, 64 runs (160 atoms): 2,447 to 7,797 s each on 4 vCPUs (AMD EPYC, Intel Xeon).", "r²SCAN relaxation, 121 runs (160 atoms): 114 to 1,939 s each on 16 vCPUs (AMD EPYC, Intel Xeon).", "HSE06 single point, 3 runs (160 atoms): 553 to 1,151 s each on 16 vCPUs (AMD EPYC, Intel Xeon)."]}